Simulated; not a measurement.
{"formula": "ScPt2Sn", "space_group": "Fm-3m", "property": "Mössbauer parameters", "of": {"nucleus": "119Sn"}, "method": {"name": "r²SCAN", "program": "dft", "known_error": "In our tests its isomer shifts missed 27 measured ones by 0.12 mm/s on average, and its splittings were typically a quarter off, and too large for tin(II)."}, "notes": ["The parameters are for atoms at rest. Velocities are for the γ ray of 23.87 keV.", "The isomer shift is against CaSnO₃ or SnO₂, from the density at the nucleus by a straight line that is fitted to the measured shifts of 27 sites. How well it ranks similar crystals hasn't been tested.", "The values leave out spin–orbit coupling.", "The remaining notes are on the crystal's structure and ground state.", "A real form can lie above another if it is made at high pressure or temperature. DFT can also misrank two forms, as r²SCAN puts rutile above anatase, and hcp Co above bcc."], "caution": "The crystal's structure or ground state is in some doubt; see the notes after the results.", "structure": {"cell": {"a": 6.569}, "sites": [["Sc", "4a", 0, 0, 0], ["Pt", "8c", 0.25, 0.25, 0.25], ["Sn", "4b", 0.5, 0.5, 0.5]], "relaxed_in": "r²SCAN", "starting_structure": "a measured one from the Crystallography Open Database"}, "values": {"sites": {"Sn": {"isomer_shift_mm_per_s": 1.41, "quadrupole_splitting_mm_per_s": 0}}}, "ground_state": {"method": "r²SCAN", "program": "dft", "energy_above_hull_meV_per_atom": 97, "magnetic_order": "none"}, "notes_on_the_results": {"notes": ["By Löwdin's projections, Sn's valence shell holds 1.40 s and 2.99 p electrons. These counts move charge from anions to cations, so they compare only between sites with like neighbours, and to about 0.03 electron. In a few test crystals an s electron was worth about +3.6 mm/s of shift, and a p electron −0.4.", "The remaining notes are on the crystal's structure and ground state.", "Another structure of this formula, one built by analogy with a form of YPt₂Sn, in space group P6_3/mmc, lies 81 meV per atom below the crystal."]}, "run_times": {"this_property": ["r²SCAN single point with electric field gradients, 2 runs (4 atoms): 10 s (18×18×18 k-mesh) and 20 s (24×24×24 k-mesh) on 4 vCPUs (AMD EPYC).", "r²SCAN single point (4 atoms, 14×14×14 k-mesh): 8 s on 4 vCPUs (AMD EPYC).", "Together these used 2.5 vCPU-minutes."]}}